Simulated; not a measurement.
{"formula": "Sn3P4", "space_group": "R-3m", "property": "band gap", "method": {"name": "HSE06, without phonons or spin–orbit coupling, but for the values that name the coupling", "program": "dft", "known_error": "In our tests HSE06 closed several narrow gaps, of up to 0.3 eV, and an optical one of 0.75 eV. A zero can also be false where the real crystal has a lower symmetry."}, "structure": {"cell": {"a": 4.074, "c": 34.93}, "sites": [["Sn", "3a", 0, 0, 0], ["Sn", "6c", 0, 0, 0.1336], ["P", "6c", 0, 0, 0.3709], ["P", "6c", 0, 0, 0.4323]], "relaxed_in": "r²SCAN+rVV10", "starting_structure": "a calculated one from the Alexandria database"}, "values": {"band_gap_eV": 0.0, "band_gap_with_spin_orbit_eV": 0.0}, "ground_state": {"method": "r²SCAN+rVV10", "program": "dft", "energy_above_hull_meV_per_atom": 94, "band_gap_eV": 0.0, "band_gap_with_spin_orbit_eV": 0.0, "magnetic_order": "none"}, "notes_on_the_results": {"notes": ["The valence and conduction bands overlap, by at least 0.42 eV.", "When HSE06 is made self-consistent with spin–orbit coupling, any gap is still under 0.05 eV."]}, "run_times": {"this_property": ["HSE06 single point with band energies (7 atoms, 100 k-points, bands at 5 k-points): 11 s on 16 vCPUs (AMD EPYC).", "HSE06+SOC single point with band energies (7 atoms, 100 k-points, bands at 2 k-points): 2.6 min on 16 vCPUs (Intel Xeon).", "Together these used 45 vCPU-minutes."]}}